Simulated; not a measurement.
{"formula": "Ba2MnTeO6", "space_group": "Fm-3m", "property": "electronic permittivity and Born charges", "method": {"name": "HSE06 perturbation theory, with the ions held, on the structure from r²SCAN+U (U = 1.7 eV on Mn), in its magnetic order and averaged over that order's domains", "program": "dft", "known_error": "In our tests of HSE06 on 15 magnetic insulators, beside four in which it gave no value or didn't finish, the electronic permittivity was typically 6% from the measured one, and no crystal's mean error was much over 10%, except in two compounds of Eu, whose values were 20 and 51% too high."}, "notes": ["The indices and the reflectance, at normal incidence, hold well below the gap and above the vibrations, and the polarisability is by Clausius and Mossotti's relation.", "Tensors have x along a and y in the plane of a and b, and a Born tensor is that of the atom at its site's listed position, with a row for each direction of the field.", "The structure's stability wasn't tested in HSE06.", "The values leave out spin–orbit coupling.", "The remaining notes are on the crystal's structure and ground state.", "In our tests on oxides of divalent Mn or Ni, the gap in r²SCAN with a U was mostly too narrow, by up to 1.8 eV.", "r²SCAN+U can choose the wrong magnetic order, or give one to a crystal that really has none."], "values": {"electronic_permittivity": 4.06, "refractive_index": 2.01, "principal_refractive_indices": [2.014, 2.014, 2.014], "birefringence": 0.0, "reflectance_below_the_gap": 0.113, "electronic_polarisability_Å3_per_formula_unit": 16.8, "electronic_permittivity_tensor": [[4.06, 0, 0], [0, 4.06, 0], [0, 0, 4.06]], "born_charges_e": [{"site": "Ba", "mean": 2.78}, {"site": "Mn", "mean": 2.77}, {"site": "Te", "mean": 4.98}, {"site": "O", "mean": -2.22, "tensor": [[-2.91, 0, 0], [0, -1.87, 0], [0, 0, -1.87]]}]}, "structure": {"cell": {"a": 8.233}, "sites": [["Ba", "8c", 0.25, 0.25, 0.25], ["Mn", "4a", 0, 0, 0], ["Te", "4b", 0.5, 0.5, 0.5], ["O", "24e", 0.264, 0, 0]], "relaxed_in": "r²SCAN+U (U = 1.7 eV on Mn)", "starting_structure": "a measured one from the Crystallography Open Database"}, "ground_state": {"method": "r²SCAN+U", "program": "dft", "energy_above_hull_meV_per_atom": 0, "magnetic_order": "antiferromagnetic"}, "run_times": {"this_property": ["HSE06 single point (20 atoms, 3×3×3 k-mesh, spin-polarised): 23 s on 16 vCPUs (AMD EPYC).", "HSE06 DFPT permittivity and Born charges with their ground state (20 atoms, 3×3×3 k-mesh, 144-point k-mesh for the field's response in a reduced basis, 2×2×2 k-mesh for the exact exchange in that response, spin-polarised): 46 min on 32 vCPUs (AMD EPYC).", "Together these used 24 vCPU-hours."]}}